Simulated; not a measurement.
{"material": "NiSi on AlP(001)", "family": "semiconductors under one contact", "design": {"semiconductor": "AlP", "face": "(001)", "contact": "NiSi"}, "name": "NiSi on AlP(001)", "semiconductor": "AlP", "semiconductor_face": "(001)", "contact": "NiSi", "contact_structure": "MnP type", "contact_space_group": "Pnma", "spin": "none, so any magnetic order is left out", "terminating_element": null, "segregated_element": null, "method": "Periodic cells of alternating semiconductor and contact, each with two interfaces and its own orientation of the contact, which takes the strain. The learned potential PET-MAD chose each cell's endings and arrangement. Our DFT code then relaxed all but the semiconductor's middle in r²SCAN (PAW, 480 eV). A barrier joins r²SCAN's Fermi level to the bulk's HSE06 band edges through the electrostatic potential in that middle, with spin–orbit coupling in the valence edge. It and the interface energy are means of the cell's two interfaces. The interface energy is against the bulk semiconductor and the strained contact, whose strain energy is the learned potential's, at the chemical potentials given, and against the pure element for any added atoms. A relaxation has settled once its forces are under 0.12 eV/Å and the next step promises under 0.03 eV, or once they are under 0.35 eV/Å and two steps have gained under 0.03 eV.", "check_against_measurements": {"summary": "The calculated electron barriers were compared with 84 published values, for cleanly laid metals and a few silicides on 16 semiconductors, and their difference between two semiconductors under one contact was 0.42 eV off (root mean square), or 0.38 eV without two partly finished cases. Diamond, SiC, GaN and ZnO were then set aside, as their barriers had been 0.6 to 1.2 eV off in separate checks of changing the contact, and on the other eleven it was 0.30 eV off, against 0.58 eV for predicting none, with barriers that were 0.16 eV too low on average, and nearly 0.4 eV on ZnS, ZnTe and CdTe. The difference between two contacts on one III–V crystal was worse than predicting none, and so was that between two nitrides or other such compounds on Si or Ge. On Ge, counting a later comparison, six of the seven contacts that were calculated under 0.35 eV measure 0.49 to 0.60. The ordered alloys, InAs, GaSb, AlSb, AlP, BP, BAs, BeTe, CdSe, the polar faces of CdS, compound contacts on any of these but Si and Ge, hole barriers, interface energies and the effect of changing the face are unchecked.", "properties": {"electron barrier": {"bar": "missed, with an error in a change of 0.42 eV, against a bar of 0.40 and 1.50 for predicting no change, once two partly finished cases are counted", "least_change_taken_as_resolved": "0.45 eV"}}, "failed": {"a barrier's change between two contacts on one III–V crystal": "an error in a change of 0.22 eV, against a bar of 0.40 and 0.17 for predicting no change", "a barrier's change between two nitrides or other such compounds on Si or Ge": "an error in a change of 0.36 eV, against a bar of 0.40 and 0.26 for predicting no change"}}, "notes": ["every interface is clean and at 0 K; the search lets the outer 3 to 4 Å of each crystal mix, which for a reactive metal can take up most or all of the contact, as that may be only 11 Å thick", "the search is short and can miss the lowest arrangement, and the barriers have no image lowering or band bending", "the k-mesh is shifted to leave out the zone's centre, so states at a band's very edge aren't sampled; a negative barrier means that the Fermi level lies in the band, and its size is rough", "VASP supplied the band edges' small steps from the k-mesh to the true extrema, and the spin–orbit shift"], "caution": "Some of these results are doubtful; see the notes after them.", "electron_barrier_eV": 0.66, "hole_barrier_eV": 1.6, "hse06_band_gap_eV": 2.26, "interface_energy_J_per_m2": 1.46, "values_are": "means over the cells", "cells_without_a_result": 0, "barrier_standard_error_eV": 0.07, "barrier_standard_error_is": "from the 0.14 eV by which such a contact's cells usually scatter", "chemical_potentials_against_the_elements_eV": {"Al": -0.75, "P": -0.75, "Ni": -0.48, "Si": -0.48}, "cells": [{"contact_face": "(100)", "contact_strains_percent": [1.6, -5.1], "area_angstrom2": 89.8, "formula": "Al54Ni71P60Si60", "electron_barrier_eV": 0.7, "hole_barrier_eV": 1.56, "interface_energy_J_per_m2": 1.33, "k_mesh": [4, 4, 1], "largest_force_eV_per_angstrom": 0.062, "relaxation_settled": true, "thickest_mixed_layer_angstrom": 0.0, "contact_atoms": 131, "contact_atoms_over_3.6_angstrom_from_the_semiconductors": 92, "structure_from_the_learned_potential": {"lattice_angstrom": [[3.869, 7.738, 0.0], [-7.738, 7.738, 0.0], [0.472, -3.268, 42.943]], "species": ["Ni", "Ni", "Ni", "Ni", "Ni", "Ni", "Ni", "Ni", "Ni", "Ni", "Si", "Si", "Si", "Si", "Si", "Si", "Si", "Si", "Si", "Si", "Ni", "Ni", "Ni", "Ni", "Ni", "Ni", "Ni", "Ni", "Ni", "Ni", "P", "P", "P", "P", "P", "P", "Al", "Al", "Al", "Al", "Al", "Al", "P", "P", "P", "P", "P", "P", "Al", "Al", "Al", "Al", "Al", "Al", "P", "P", "P", "P", "P", "P", "Al", "Al", "Al", "Al", "Al", "Al", "P", "P", "P", "P", "P", "P", "Al", "Al", "Al", "Al", "Al", "Al", "P", "P", "P", "P", "P", "P", "Al", "Al", "Al", "Al", "Al", "Al", "P", "P", "P", "P", "P", "P", "Al", "Al", "Al", "Al", "Al", "Al", "P", "P", "P", "P", "P", "P", "Al", "Al", "Al", "Al", "Al", "Al", "P", "P", "P", "P", "P", "P", "Al", "Al", "Al", "Al", "Al", "Al", "P", "P", "P", "P", "P", "P", "Al", "Al", "Al", "Al", "Al", "Al", "P", "P", "P", "P", "P", "P", "Ni", "Ni", "Ni", "Ni", "Ni", "Ni", "Ni", "Ni", "Ni", "Ni", "Ni", "Si", "Si", "Si", "Si", "Si", "Si", "Si", "Si", "Si", "Si", "Ni", "Ni", "Ni", "Ni", "Ni", "Ni", "Ni", "Ni", "Ni", "Ni", "Si", "Si", "Si", "Si", "Si", "Si", "Si", "Si", "Si", "Si", "Ni", "Ni", "Ni", "Ni", "Ni", "Ni", "Ni", "Ni", "Ni", "Ni", "Si", "Si", "Si", "Si", "Si", "Si", "Si", "Si", "Si", "Si", "Ni", "Ni", "Ni", "Ni", "Ni", "Ni", "Ni", "Ni", "Ni", "Ni", "Si", "Si", "Si", "Si", "Si", "Si", "Si", "Si", "Si", "Si", "Ni", "Ni", "Ni", "Ni", "Ni", "Ni", "Ni", "Ni", "Ni", "Ni", "Si", "Si", "Si", "Si", "Si", "Si", "Si", "Si", "Si", "Si"], "cartesian_positions_angstrom": [[-3.589, 7.68, -16.975], [-4.406, 10.854, -16.953], [2.552, 6.127, -16.934], [1.803, 9.344, -16.911], [-2.809, 4.656, -16.844], [-7.374, 8.262, -16.882], [-1.98, 9.98, -16.849], [-1.142, 6.736, -16.845], [-2.72, 12.991, -16.793], [-0.442, 3.739, -16.791], [-5.234, 8.913, -16.038], [1.643, 4.233, -15.95], [0.076, 10.501, -15.929], [0.968, 7.469, -15.924], [-4.429, 5.869, -15.836], [-2.157, 8.158, -15.364], [-0.576, 1.914, -15.196], [-3.918, 14.302, -15.144], [-3.021, 11.344, -15.11], [-1.442, 5.172, -14.985], [-5.071, 10.545, -14.478], [-6.653, 8.372, -14.435], [1.796, 5.915, -14.366], [-4.183, 7.717, -14.343], [1.224, 9.356, -14.301], [-1.399, 9.942, -14.258], [-2.069, 13.417, -14.232], [-3.573, 4.338, -14.238], [0.215, 3.805, -14.212], [-0.463, 7.16, -14.223], [-1.834, 3.416, -13.209], [-2.102, 8.148, -13.051], [1.782, 7.656, -13.042], [-1.788, 11.669, -12.954], [2.042, 4.22, -12.925], [-5.8, 7.342, -12.772], [3.752, 7.749, -11.676], [0.045, 3.851, -11.66], [-0.097, 7.702, -11.654], [-3.688, 3.892, -11.64], [-3.773, 11.639, -11.614], [-3.87, 7.749, -11.542], [0.002, 9.669, -10.307], [-0.01, 1.929, -10.295], [-0.068, 5.779, -10.281], [-3.88, 9.706, -10.246], [-3.872, 13.57, -10.25], [-3.789, 5.793, -10.233], [1.909, 5.792, -8.918], [1.925, 9.66, -8.907], [-5.79, 5.817, -8.906], [-1.917, 9.694, -8.897], [-5.825, 9.678, -8.89], [-1.913, 5.794, -8.823], [1.933, 7.726, -7.543], [-5.79, 7.743, -7.533], [-1.936, 11.622, -7.533], [1.915, 3.873, -7.532], [-1.922, 7.76, -7.519], [-1.938, 3.84, -7.509], [0.003, -0.004, -6.161], [-0.004, 3.865, -6.143], [0.011, 7.743, -6.149], [-0.007, 11.606, -6.148], [-3.862, 7.743, -6.15], [-3.878, 11.61, -6.16], [0.0, 1.935, -4.788], [0.0, 5.804, -4.788], [0.0, 9.673, -4.788], [-3.869, 5.804, -4.788], [-3.869, 9.673, -4.788], [-3.869, 13.542, -4.788], [-5.804, 5.804, -3.42], [-5.804, 9.673, -3.42], [1.935, 5.804, -3.42], [1.935, 9.673, -3.42], [-1.935, 5.804, -3.42], [-1.935, 9.673, -3.42], [-5.804, 7.738, -2.052], [-5.804, 11.608, -2.052], [1.935, 7.738, -2.052], [-1.935, 3.869, -2.052], [-1.935, 7.738, -2.052], [-1.935, 11.608, -2.052], [0.0, 11.608, -0.684], [-3.869, 7.738, -0.684], [-3.869, 11.608, -0.684], [0.0, 0.0, -0.684], [0.0, 3.869, -0.684], [0.0, 7.738, -0.684], [-3.869, 5.804, 0.684], [-3.869, 9.673, 0.684], [-3.869, 13.542, 0.684], [0.0, 1.935, 0.684], [0.0, 5.804, 0.684], [0.0, 9.673, 0.684], [1.935, 9.673, 2.052], [-1.935, 5.804, 2.052], [-1.935, 9.673, 2.052], [-1.935, 13.542, 2.052], [-5.804, 9.673, 2.052], [1.935, 5.804, 2.052], [-1.935, 3.869, 3.42], [-1.935, 7.738, 3.42], [-1.935, 11.608, 3.42], [-5.804, 7.738, 3.42], [-5.804, 11.608, 3.42], [1.935, 7.738, 3.42], [0.0, 0.0, 4.788], [0.0, 3.869, 4.788], [0.0, 7.738, 4.788], [-3.869, 3.869, 4.788], [-3.869, 7.738, 4.788], [-3.869, 11.608, 4.788], [0.004, 1.938, 6.167], [0.026, 5.805, 6.179], [-0.021, 9.669, 6.173], [-3.875, 5.796, 6.156], [-3.879, 9.67, 6.153], [-3.867, 13.551, 6.154], [-1.934, 5.776, 7.501], [-5.813, 5.824, 7.517], [1.927, 9.664, 7.514], [-1.968, 9.669, 7.537], [-5.792, 9.68, 7.535], [1.971, 5.818, 7.557], [-1.981, 7.691, 8.871], [-2.008, 11.636, 8.877], [-5.745, 11.606, 8.913], [-1.942, 3.849, 8.909], [-5.789, 7.746, 8.92], [1.99, 7.774, 8.939], [-0.018, 7.681, 10.171], [-0.06, 11.634, 10.178], [0.031, 3.776, 10.21], [-3.874, 7.704, 10.308], [-7.684, 7.802, 10.338], [-3.861, 11.656, 10.393], [-0.301, 9.631, 11.423], [0.035, 5.736, 11.49], [0.548, 1.999, 11.689], [-4.169, 5.753, 11.723], [-3.567, 9.625, 11.72], [-4.058, 13.635, 11.737], [-1.995, 5.083, 12.12], [-0.058, 11.523, 12.719], [-5.395, 10.261, 12.922], [0.087, 3.787, 12.906], [1.72, 5.885, 12.92], [-4.578, 7.541, 12.964], [-2.277, 13.076, 12.961], [-7.135, 7.977, 12.96], [-1.724, 9.648, 13.063], [0.806, 9.136, 13.17], [-0.693, 7.017, 13.136], [-1.961, 3.254, 13.692], [-2.766, 6.352, 13.779], [-4.426, 12.268, 13.772], [2.406, 7.802, 13.91], [-3.724, 9.261, 14.063], [-1.374, 11.571, 14.502], [0.852, 2.275, 14.58], [0.276, 5.472, 14.59], [-6.001, 6.906, 14.628], [-0.594, 8.551, 14.784], [-3.116, 4.518, 15.405], [2.341, 5.966, 15.494], [-3.895, 7.434, 15.532], [-4.747, 10.68, 15.527], [1.523, 9.232, 15.571], [-0.709, 3.63, 15.561], [-3.029, 12.723, 15.557], [0.052, 0.395, 15.579], [-1.409, 6.587, 15.642], [-2.269, 9.797, 15.654], [-0.159, 10.43, 16.525], [-4.824, 5.576, 16.487], [-5.578, 8.737, 16.483], [1.361, 4.144, 16.522], [0.715, 7.251, 16.527], [-2.468, 7.987, 17.224], [-3.32, 11.091, 17.258], [-4.019, 14.15, 17.223], [-0.897, 1.852, 17.228], [-1.743, 4.906, 17.23], [0.861, 8.985, 18.147], [-3.805, 4.325, 18.193], [-4.569, 7.355, 18.132], [-5.375, 10.463, 18.149], [1.626, 5.843, 18.162], [-1.606, 9.906, 18.213], [-2.367, 12.944, 18.224], [-7.002, 8.315, 18.199], [-0.046, 3.735, 18.231], [-0.787, 6.792, 18.212], [-2.122, 3.12, 19.148], [-2.879, 6.2, 19.136], [-3.695, 9.253, 19.127], [-4.468, 12.361, 19.149], [2.519, 7.742, 19.113], [-0.567, 8.521, 19.836], [-1.368, 11.599, 19.889], [-5.999, 6.941, 19.848], [0.949, 2.307, 19.86], [0.196, 5.434, 19.876], [1.519, 9.114, 20.766], [-3.138, 4.489, 20.797], [-3.913, 7.541, 20.776], [-4.688, 10.64, 20.78], [2.279, 6.032, 20.782], [-2.252, 9.692, 20.829], [-3.04, 12.81, 20.852], [0.071, 0.411, 20.83], [-0.697, 3.543, 20.849], [-1.472, 6.651, 20.845], [-0.156, 10.317, 21.75], [-4.823, 5.672, 21.784], [-5.587, 8.752, 21.746], [1.398, 4.138, 21.767], [0.61, 7.239, 21.767], [-2.504, 7.994, 22.49], [-3.26, 11.073, 22.483], [-4.049, 14.18, 22.501], [-0.925, 1.809, 22.474], [-1.699, 4.928, 22.495], [0.849, 8.949, 23.401], [-3.782, 4.286, 23.402], [-4.596, 7.4, 23.411], [-5.346, 10.458, 23.398], [1.606, 5.866, 23.426], [-1.577, 9.868, 23.46], [-2.38, 12.96, 23.476], [-7.011, 8.324, 23.452], [-0.031, 3.707, 23.465], [-0.819, 6.823, 23.483], [-2.095, 3.062, 24.377], [-2.916, 6.202, 24.386], [-3.653, 9.281, 24.394], [-4.489, 12.358, 24.396], [2.518, 7.765, 24.4], [-0.554, 8.571, 25.142], [-1.344, 11.556, 25.098], [-6.069, 6.952, 25.111], [0.958, 2.287, 25.085], [0.158, 5.42, 25.127]]}, "structure_relaxed_in_r2scan": {"lattice_angstrom": [[3.869, 7.738, 0.0], [-7.738, 7.738, 0.0], [0.496, -3.26, 42.947]], "species": ["Ni", "Ni", "Ni", "Ni", "Ni", "Ni", "Ni", "Ni", "Ni", "Ni", "Si", "Si", "Si", "Si", "Si", "Si", "Si", "Si", "Si", "Si", "Ni", "Ni", "Ni", "Ni", "Ni", "Ni", "Ni", "Ni", "Ni", "Ni", "P", "P", "P", "P", "P", "P", "Al", "Al", "Al", "Al", "Al", "Al", "P", "P", "P", "P", "P", "P", "Al", "Al", "Al", "Al", "Al", "Al", "P", "P", "P", "P", "P", "P", "Al", "Al", "Al", "Al", "Al", "Al", "P", "P", "P", "P", "P", "P", "Al", "Al", "Al", "Al", "Al", "Al", "P", "P", "P", "P", "P", "P", "Al", "Al", "Al", "Al", "Al", "Al", "P", "P", "P", "P", "P", "P", "Al", "Al", "Al", "Al", "Al", "Al", "P", "P", "P", "P", "P", "P", "Al", "Al", "Al", "Al", "Al", "Al", "P", "P", "P", "P", "P", "P", "Al", "Al", "Al", "Al", "Al", "Al", "P", "P", "P", "P", "P", "P", "Al", "Al", "Al", "Al", "Al", "Al", "P", "P", "P", "P", "P", "P", "Ni", "Ni", "Ni", "Ni", "Ni", "Ni", "Ni", "Ni", "Ni", "Ni", "Ni", "Si", "Si", "Si", "Si", "Si", "Si", "Si", "Si", "Si", "Si", "Ni", "Ni", "Ni", "Ni", "Ni", "Ni", "Ni", "Ni", "Ni", "Ni", "Si", "Si", "Si", "Si", "Si", "Si", "Si", "Si", "Si", "Si", "Ni", "Ni", "Ni", "Ni", "Ni", "Ni", "Ni", "Ni", "Ni", "Ni", "Si", "Si", "Si", "Si", "Si", "Si", "Si", "Si", "Si", "Si", "Ni", "Ni", "Ni", "Ni", "Ni", "Ni", "Ni", "Ni", "Ni", "Ni", "Si", "Si", "Si", "Si", "Si", "Si", "Si", "Si", "Si", "Si", "Ni", "Ni", "Ni", "Ni", "Ni", "Ni", "Ni", "Ni", "Ni", "Ni", "Si", "Si", "Si", "Si", "Si", "Si", "Si", "Si", "Si", "Si"], "cartesian_positions_angstrom": [[-3.594, 7.638, -16.963], [-4.43, 10.846, -16.951], [2.53, 6.141, -16.942], [1.79, 9.348, -16.914], [-2.823, 4.656, -16.834], [-7.387, 8.262, -16.864], [-2.015, 9.985, -16.85], [-1.166, 6.7, -16.856], [-2.746, 12.949, -16.775], [-0.459, 3.746, -16.775], [-5.242, 8.869, -16.057], [1.628, 4.238, -15.921], [0.044, 10.489, -15.922], [0.918, 7.47, -15.939], [-4.459, 5.833, -15.824], [-2.115, 8.158, -15.399], [-0.575, 1.93, -15.204], [-3.92, 14.271, -15.169], [-3.068, 11.32, -15.08], [-1.453, 5.182, -14.955], [-5.105, 10.48, -14.497], [-6.67, 8.352, -14.44], [1.81, 5.953, -14.372], [-4.156, 7.701, -14.36], [1.235, 9.37, -14.314], [-1.442, 9.937, -14.266], [-2.104, 13.418, -14.224], [-3.569, 4.304, -14.25], [0.191, 3.824, -14.201], [-0.462, 7.155, -14.204], [-1.839, 3.442, -13.185], [-2.122, 8.104, -13.074], [1.798, 7.687, -13.038], [-1.794, 11.668, -12.953], [2.076, 4.204, -12.975], [-5.775, 7.342, -12.79], [3.758, 7.761, -11.673], [0.077, 3.855, -11.673], [-0.111, 7.703, -11.673], [-3.68, 3.903, -11.645], [-3.772, 11.655, -11.609], [-3.861, 7.738, -11.53], [-0.0, 9.669, -10.321], [0.006, 1.94, -10.293], [-0.048, 5.781, -10.29], [-3.877, 9.709, -10.252], [-3.856, 13.583, -10.25], [-3.785, 5.788, -10.22], [1.918, 5.8, -8.929], [1.928, 9.662, -8.929], [-5.781, 5.82, -8.904], [-1.916, 9.693, -8.912], [-5.815, 9.679, -8.895], [-1.898, 5.792, -8.833], [1.936, 7.732, -7.545], [-5.788, 7.746, -7.525], [-1.932, 11.62, -7.532], [1.923, 3.878, -7.534], [-1.914, 7.76, -7.522], [-1.934, 3.837, -7.514], [0.003, -0.002, -6.166], [-0.001, 3.865, -6.152], [0.014, 7.743, -6.156], [-0.002, 11.606, -6.155], [-3.856, 7.743, -6.157], [-3.874, 11.609, -6.165], [0.0, 1.935, -4.788], [0.0, 5.804, -4.788], [0.0, 9.673, -4.788], [-3.869, 5.804, -4.788], [-3.869, 9.673, -4.788], [-3.869, 13.542, -4.788], [-5.804, 5.804, -3.42], [-5.804, 9.673, -3.42], [1.935, 5.804, -3.42], [1.935, 9.673, -3.42], [-1.935, 5.804, -3.42], [-1.935, 9.673, -3.42], [-5.804, 7.738, -2.052], [-5.804, 11.608, -2.052], [1.935, 7.738, -2.052], [-1.935, 3.869, -2.052], [-1.935, 7.738, -2.052], [-1.935, 11.608, -2.052], [0.0, 11.608, -0.684], [-3.869, 7.738, -0.684], [-3.869, 11.608, -0.684], [0.0, 0.0, -0.684], [0.0, 3.869, -0.684], [0.0, 7.738, -0.684], [-3.869, 5.804, 0.684], [-3.869, 9.673, 0.684], [-3.869, 13.542, 0.684], [0.0, 1.935, 0.684], [0.0, 5.804, 0.684], [0.0, 9.673, 0.684], [1.935, 9.673, 2.052], [-1.935, 5.804, 2.052], [-1.935, 9.673, 2.052], [-1.935, 13.542, 2.052], [-5.804, 9.673, 2.052], [1.935, 5.804, 2.052], [-1.935, 3.869, 3.42], [-1.935, 7.738, 3.42], [-1.935, 11.608, 3.42], [-5.804, 7.738, 3.42], [-5.804, 11.608, 3.42], [1.935, 7.738, 3.42], [0.0, 0.0, 4.788], [0.0, 3.869, 4.788], [0.0, 7.738, 4.788], [-3.869, 3.869, 4.788], [-3.869, 7.738, 4.788], [-3.869, 11.608, 4.788], [-0.0, 1.937, 6.162], [0.027, 5.807, 6.177], [-0.018, 9.668, 6.169], [-3.873, 5.798, 6.154], [-3.878, 9.669, 6.148], [-3.864, 13.552, 6.15], [-1.932, 5.785, 7.51], [-5.81, 5.826, 7.528], [1.926, 9.661, 7.522], [-1.966, 9.666, 7.542], [-5.797, 9.672, 7.533], [1.975, 5.823, 7.563], [-1.978, 7.697, 8.882], [-1.999, 11.633, 8.876], [-5.75, 11.599, 8.893], [-1.94, 3.852, 8.905], [-5.792, 7.75, 8.929], [2.001, 7.774, 8.947], [-0.007, 7.695, 10.18], [-0.058, 11.637, 10.193], [0.038, 3.793, 10.209], [-3.873, 7.719, 10.322], [-7.676, 7.805, 10.369], [-3.87, 11.652, 10.365], [-0.254, 9.644, 11.434], [0.027, 5.753, 11.495], [0.556, 2.029, 11.692], [-4.257, 5.755, 11.69], [-3.542, 9.658, 11.716], [-4.072, 13.599, 11.721], [-2.014, 5.108, 12.038], [-0.052, 11.597, 12.752], [-5.375, 10.313, 12.913], [0.07, 3.79, 12.914], [1.71, 5.87, 12.93], [-4.53, 7.543, 12.96], [-2.296, 13.103, 12.984], [-7.113, 8.047, 12.986], [-1.698, 9.651, 13.072], [0.791, 9.132, 13.199], [-0.735, 7.001, 13.148], [-1.972, 3.253, 13.659], [-2.794, 6.251, 13.77], [-4.416, 12.292, 13.761], [2.412, 7.802, 13.867], [-3.718, 9.282, 14.043], [-1.382, 11.566, 14.51], [0.878, 2.261, 14.56], [0.262, 5.466, 14.586], [-5.964, 6.937, 14.618], [-0.609, 8.526, 14.794], [-3.116, 4.494, 15.426], [2.331, 5.968, 15.483], [-3.878, 7.453, 15.518], [-4.735, 10.696, 15.51], [1.506, 9.187, 15.579], [-0.709, 3.597, 15.54], [-3.025, 12.757, 15.555], [0.056, 0.379, 15.569], [-1.434, 6.547, 15.639], [-2.278, 9.775, 15.657], [-0.155, 10.405, 16.525], [-4.81, 5.59, 16.494], [-5.563, 8.739, 16.486], [1.361, 4.132, 16.522], [0.69, 7.226, 16.533], [-2.464, 7.974, 17.228], [-3.301, 11.106, 17.252], [-4.025, 14.161, 17.224], [-0.904, 1.835, 17.217], [-1.726, 4.874, 17.243], [0.853, 8.967, 18.156], [-3.808, 4.303, 18.189], [-4.574, 7.37, 18.142], [-5.362, 10.453, 18.156], [1.618, 5.837, 18.155], [-1.594, 9.898, 18.213], [-2.357, 12.977, 18.229], [-6.998, 8.331, 18.204], [-0.025, 3.702, 18.245], [-0.791, 6.79, 18.227], [-2.119, 3.108, 19.14], [-2.89, 6.197, 19.127], [-3.685, 9.259, 19.126], [-4.461, 12.364, 19.128], [2.52, 7.738, 19.114], [-0.584, 8.514, 19.845], [-1.369, 11.604, 19.88], [-5.999, 6.949, 19.856], [0.958, 2.304, 19.874], [0.2, 5.422, 19.872], [1.517, 9.112, 20.761], [-3.136, 4.478, 20.786], [-3.906, 7.545, 20.777], [-4.685, 10.656, 20.782], [2.286, 6.02, 20.781], [-2.255, 9.703, 20.831], [-3.036, 12.805, 20.843], [0.071, 0.408, 20.835], [-0.697, 3.536, 20.856], [-1.475, 6.62, 20.846], [-0.156, 10.311, 21.74], [-4.812, 5.664, 21.775], [-5.574, 8.755, 21.743], [1.401, 4.14, 21.769], [0.613, 7.219, 21.75], [-2.499, 7.985, 22.492], [-3.25, 11.08, 22.495], [-4.034, 14.172, 22.504], [-0.919, 1.798, 22.479], [-1.712, 4.916, 22.501], [0.845, 8.922, 23.366], [-3.795, 4.273, 23.405], [-4.6, 7.38, 23.402], [-5.349, 10.464, 23.389], [1.605, 5.87, 23.424], [-1.568, 9.867, 23.451], [-2.366, 12.969, 23.476], [-6.997, 8.321, 23.45], [-0.037, 3.712, 23.456], [-0.816, 6.813, 23.478], [-2.101, 3.039, 24.363], [-2.921, 6.193, 24.39], [-3.656, 9.279, 24.392], [-4.479, 12.372, 24.401], [2.524, 7.773, 24.405], [-0.541, 8.57, 25.129], [-1.355, 11.532, 25.106], [-6.063, 6.966, 25.12], [0.967, 2.291, 25.073], [0.154, 5.424, 25.132]]}}, {"contact_face": "(100)", "contact_strains_percent": [-1.7, -1.9], "area_angstrom2": 89.8, "formula": "Al54Ni61P60Si50", "electron_barrier_eV": 0.65, "hole_barrier_eV": 1.61, "interface_energy_J_per_m2": 1.44, "k_mesh": [6, 2, 1], "largest_force_eV_per_angstrom": 0.081, "relaxation_settled": true, "thickest_mixed_layer_angstrom": 0.0, "contact_atoms": 111, "contact_atoms_over_3.6_angstrom_from_the_semiconductors": 71, "structure_from_the_learned_potential": {"lattice_angstrom": [[3.869, 3.869, 0.0], [-11.608, 11.608, 0.0], [0.871, -0.98, 40.304]], "species": ["Ni", "Ni", "Ni", "Ni", "Ni", "Ni", "Ni", "Ni", "Ni", "Ni", "Si", "Si", "Si", "Si", "Si", "Si", "Si", "Si", "Si", "Si", "Ni", "Ni", "Ni", "Ni", "Ni", "Ni", "Ni", "Ni", "Ni", "Ni", "Ni", "P", "P", "P", "P", "P", "P", "Al", "Al", "Al", "Al", "Al", "Al", "P", "P", "P", "P", "P", "P", "Al", "Al", "Al", "Al", "Al", "Al", "P", "P", "P", "P", "P", "P", "Al", "Al", "Al", "Al", "Al", "Al", "P", "P", "P", "P", "P", "P", "Al", "Al", "Al", "Al", "Al", "Al", "P", "P", "P", "P", "P", "P", "Al", "Al", "Al", "Al", "Al", "Al", "P", "P", "P", "P", "P", "P", "Al", "Al", "Al", "Al", "Al", "Al", "P", "P", "P", "P", "P", "P", "Al", "Al", "Al", "Al", "Al", "Al", "P", "P", "P", "P", "P", "P", "Al", "Al", "Al", "Al", "Al", "Al", "P", "P", "P", "P", "P", "P", "Al", "Al", "Al", "Al", "Al", "Al", "P", "P", "P", "P", "P", "P", "Ni", "Ni", "Ni", "Ni", "Ni", "Ni", "Ni", "Ni", "Ni", "Ni", "Si", "Si", "Si", "Si", "Si", "Si", "Si", "Si", "Si", "Si", "Ni", "Ni", "Ni", "Ni", "Ni", "Ni", "Ni", "Ni", "Ni", "Ni", "Si", "Si", "Si", "Si", "Si", "Si", "Si", "Si", "Si", "Si", "Ni", "Ni", "Ni", "Ni", "Ni", "Ni", "Ni", "Ni", "Ni", "Ni", "Si", "Si", "Si", "Si", "Si", "Si", "Si", "Si", "Si", "Si", "Ni", "Ni", "Ni", "Ni", "Ni", "Ni", "Ni", "Ni", "Ni", "Ni", "Si", "Si", "Si", "Si", "Si", "Si", "Si", "Si", "Si", "Si"], "cartesian_positions_angstrom": [[-8.714, 12.203, -17.23], [-6.431, 9.892, -16.987], [-1.839, 5.221, -16.931], [-4.239, 7.59, -16.91], [-9.08, 9.649, -16.95], [-4.496, 4.974, -16.875], [0.508, 2.909, -16.859], [0.267, 0.304, -16.921], [-6.773, 7.29, -16.877], [-2.069, 2.588, -16.82], [-2.198, 7.265, -16.041], [2.654, 2.549, -16.039], [-6.727, 11.974, -15.999], [0.202, 5.023, -15.931], [-4.386, 9.635, -15.937], [-9.563, 11.478, -15.38], [-7.601, 8.885, -15.324], [-2.949, 4.126, -15.255], [-0.431, 1.672, -15.163], [-5.306, 6.564, -15.13], [-1.147, 8.351, -14.459], [-5.999, 10.18, -14.422], [-1.516, 5.753, -14.352], [-5.691, 13.372, -14.369], [-3.698, 8.02, -14.29], [-7.727, 15.072, -14.33], [1.425, 5.967, -14.251], [-3.494, 10.796, -14.211], [-0.012, 3.636, -14.115], [1.708, 1.832, -14.047], [-7.788, 12.001, -13.937], [-5.777, 8.225, -13.262], [1.963, 3.992, -13.178], [-1.959, 3.968, -13.029], [-9.676, 11.376, -12.956], [-5.711, 11.71, -12.921], [-2.014, 7.298, -12.829], [-3.992, 7.759, -11.662], [-7.603, 7.736, -11.659], [0.067, 3.866, -11.642], [-3.89, 3.904, -11.649], [3.806, 3.858, -11.643], [-7.673, 11.597, -11.522], [0.006, 1.931, -10.29], [0.023, 5.811, -10.292], [-3.837, 9.677, -10.286], [-3.945, 5.826, -10.278], [-7.7, 9.641, -10.241], [-7.763, 13.56, -10.235], [-1.947, 5.814, -8.942], [-1.931, 1.94, -8.899], [-9.666, 9.674, -8.888], [-5.768, 9.682, -8.88], [1.914, 1.935, -8.871], [-1.947, 9.653, -8.858], [-1.94, 3.885, -7.553], [1.929, 3.878, -7.525], [-9.671, 11.604, -7.523], [-5.797, 11.613, -7.523], [-5.796, 7.74, -7.525], [-1.94, 7.715, -7.524], [-3.862, 11.612, -6.148], [-7.736, 11.608, -6.147], [-3.866, 3.868, -6.158], [-3.868, 7.734, -6.145], [-0.004, -0.001, -6.15], [-0.01, 3.875, -6.157], [-7.738, 9.673, -4.788], [-7.738, 13.542, -4.788], [-3.869, 5.804, -4.788], [-3.869, 9.673, -4.788], [0.0, 1.935, -4.788], [0.0, 5.804, -4.788], [-1.935, 9.673, -3.42], [-5.804, 9.673, -3.42], [1.935, 5.804, -3.42], [-1.935, 5.804, -3.42], [-5.804, 13.542, -3.42], [-9.673, 13.542, -3.42], [-5.804, 7.738, -2.052], [-5.804, 11.608, -2.052], [-1.935, 3.869, -2.052], [-1.935, 7.738, -2.052], [-9.673, 11.608, -2.052], [1.935, 3.869, -2.052], [-3.869, 3.869, -0.684], [-3.869, 7.738, -0.684], [0.0, 0.0, -0.684], [0.0, 3.869, -0.684], [-7.738, 7.738, -0.684], [-7.738, 11.608, -0.684], [-3.869, 5.804, 0.684], [-3.869, 9.673, 0.684], [0.0, 1.935, 0.684], [0.0, 5.804, 0.684], [-7.738, 9.673, 0.684], [-7.738, 13.542, 0.684], [1.935, 5.804, 2.052], [-1.935, 5.804, 2.052], [-5.804, 13.542, 2.052], [1.935, 1.935, 2.052], [-5.804, 5.804, 2.052], [-5.804, 9.673, 2.052], [-1.935, 3.869, 3.42], [-1.935, 7.738, 3.42], [-9.673, 11.608, 3.42], [1.935, 3.869, 3.42], [-5.804, 7.738, 3.42], [-5.804, 11.608, 3.42], [0.0, 0.0, 4.788], [0.0, 3.869, 4.788], [-7.738, 7.738, 4.788], [-7.738, 11.608, 4.788], [-3.869, 3.869, 4.788], [-3.869, 7.738, 4.788], [0.022, 1.937, 6.156], [0.018, 5.803, 6.159], [-7.737, 9.679, 6.163], [-7.751, 13.541, 6.178], [-3.896, 5.8, 6.139], [-3.872, 9.67, 6.186], [-1.957, 5.799, 7.458], [-1.899, 1.95, 7.512], [-9.67, 9.683, 7.523], [-5.818, 9.675, 7.555], [1.924, 1.925, 7.561], [-1.926, 9.652, 7.554], [1.956, 3.899, 8.887], [-1.941, 3.912, 8.869], [-5.804, 7.724, 8.908], [-1.909, 7.652, 8.888], [-5.817, 11.648, 8.924], [-9.697, 11.58, 8.952], [0.003, 4.084, 10.193], [-3.831, 7.731, 10.262], [-7.748, 11.658, 10.293], [0.031, 7.615, 10.262], [-3.886, 11.581, 10.297], [-0.03, 0.027, 10.339], [0.005, 2.119, 11.411], [-4.291, 5.719, 11.428], [-7.302, 9.679, 11.506], [-3.796, 9.63, 11.671], [-8.145, 13.549, 11.747], [0.516, 5.805, 11.887], [-0.821, 4.2, 12.802], [-5.64, 9.06, 12.869], [-3.616, 3.998, 12.88], [-7.981, 11.352, 12.931], [1.475, 1.887, 12.975], [-5.818, 6.078, 12.976], [-1.368, 1.684, 13.009], [-10.601, 10.912, 13.062], [-3.262, 6.537, 13.095], [-8.208, 8.737, 13.2], [-1.176, 6.24, 13.746], [-5.872, 11.088, 13.835], [1.15, 3.945, 13.871], [-3.621, 8.607, 13.874], [-8.166, 13.294, 14.052], [-6.604, 7.806, 14.503], [-1.991, 3.297, 14.523], [0.287, 0.878, 14.606], [-9.03, 10.253, 14.623], [-4.325, 5.454, 14.681], [-5.139, 9.418, 15.458], [-0.452, 4.743, 15.47], [-7.408, 11.705, 15.533], [1.823, 2.454, 15.537], [-2.758, 7.026, 15.5], [-0.141, 7.271, 15.53], [2.1, 5.102, 15.56], [-2.516, 9.679, 15.55], [-4.799, 12.014, 15.604], [-7.15, 14.361, 15.695], [-2.501, 4.968, 16.472], [-4.827, 7.35, 16.44], [-7.162, 9.649, 16.468], [-9.48, 12.014, 16.527], [-0.237, 2.714, 16.478], [0.545, 5.767, 17.236], [-1.717, 8.082, 17.184], [-4.064, 10.418, 17.189], [-6.368, 12.761, 17.247], [2.85, 3.523, 17.241], [-0.972, 4.256, 18.157], [-3.26, 6.552, 18.095], [-5.576, 8.879, 18.08], [-7.918, 11.227, 18.112], [1.329, 1.978, 18.119], [-3.551, 3.955, 18.201], [-5.864, 6.273, 18.145], [-8.185, 8.598, 18.18], [-10.56, 10.959, 18.212], [-1.271, 1.691, 18.208], [-1.219, 6.312, 19.114], [-3.518, 8.615, 19.046], [-5.854, 10.924, 19.058], [-8.223, 13.291, 19.076], [1.082, 4.025, 19.121], [-2.006, 3.218, 19.894], [-4.309, 5.532, 19.824], [-6.608, 7.833, 19.792], [-8.993, 10.164, 19.802], [0.306, 0.938, 19.84], [-0.475, 4.746, 20.788], [-2.799, 7.07, 20.728], [-5.062, 9.364, 20.698], [-7.436, 11.702, 20.633], [1.838, 2.463, 20.736], [-0.203, 7.358, 20.838], [-2.498, 9.66, 20.776], [-4.799, 11.971, 20.754], [-7.182, 14.351, 20.786], [2.139, 5.025, 20.855], [-2.547, 5.033, 21.747], [-4.859, 7.318, 21.688], [-7.118, 9.613, 21.6], [-9.504, 12.02, 21.65], [-0.195, 2.677, 21.762], [0.595, 5.796, 22.494], [-1.803, 8.119, 22.458], [-4.061, 10.45, 22.428], [-6.369, 12.766, 22.338], [2.883, 3.416, 22.519]]}, "structure_relaxed_in_r2scan": {"lattice_angstrom": [[3.869, 3.869, 0.0], [-11.608, 11.608, 0.0], [0.872, -0.976, 40.273]], "species": ["Ni", "Ni", "Ni", "Ni", "Ni", "Ni", "Ni", "Ni", "Ni", "Ni", "Si", "Si", "Si", "Si", "Si", "Si", "Si", "Si", "Si", "Si", "Ni", "Ni", "Ni", "Ni", "Ni", "Ni", "Ni", "Ni", "Ni", "Ni", "Ni", "P", "P", "P", "P", "P", "P", "Al", "Al", "Al", "Al", "Al", "Al", "P", "P", "P", "P", "P", "P", "Al", "Al", "Al", "Al", "Al", "Al", "P", "P", "P", "P", "P", "P", "Al", "Al", "Al", "Al", "Al", "Al", "P", "P", "P", "P", "P", "P", "Al", "Al", "Al", "Al", "Al", "Al", "P", "P", "P", "P", "P", "P", "Al", "Al", "Al", "Al", "Al", "Al", "P", "P", "P", "P", "P", "P", "Al", "Al", "Al", "Al", "Al", "Al", "P", "P", "P", "P", "P", "P", "Al", "Al", "Al", "Al", "Al", "Al", "P", "P", "P", "P", "P", "P", "Al", "Al", "Al", "Al", "Al", "Al", "P", "P", "P", "P", "P", "P", "Al", "Al", "Al", "Al", "Al", "Al", "P", "P", "P", "P", "P", "P", "Ni", "Ni", "Ni", "Ni", "Ni", "Ni", "Ni", "Ni", "Ni", "Ni", "Si", "Si", "Si", "Si", "Si", "Si", "Si", "Si", "Si", "Si", "Ni", "Ni", "Ni", "Ni", "Ni", "Ni", "Ni", "Ni", "Ni", "Ni", "Si", "Si", "Si", "Si", "Si", "Si", "Si", "Si", "Si", "Si", "Ni", "Ni", "Ni", "Ni", "Ni", "Ni", "Ni", "Ni", "Ni", "Ni", "Si", "Si", "Si", "Si", "Si", "Si", "Si", "Si", "Si", "Si", "Ni", "Ni", "Ni", "Ni", "Ni", "Ni", "Ni", "Ni", "Ni", "Ni", "Si", "Si", "Si", "Si", "Si", "Si", "Si", "Si", "Si", "Si"], "cartesian_positions_angstrom": [[-8.699, 12.181, -17.215], [-6.454, 9.899, -16.967], [-1.858, 5.212, -16.943], [-4.24, 7.592, -16.897], [-9.086, 9.64, -16.937], [-4.507, 4.962, -16.859], [0.501, 2.913, -16.859], [0.266, 0.292, -16.903], [-6.782, 7.296, -16.846], [-2.073, 2.572, -16.806], [-2.198, 7.25, -16.036], [2.666, 2.539, -16.032], [-6.716, 11.977, -15.96], [0.179, 5.033, -15.899], [-4.412, 9.643, -15.92], [-9.572, 11.52, -15.368], [-7.645, 8.875, -15.281], [-2.949, 4.117, -15.251], [-0.415, 1.718, -15.139], [-5.324, 6.55, -15.103], [-1.146, 8.332, -14.468], [-6.038, 10.134, -14.393], [-1.558, 5.761, -14.357], [-5.703, 13.437, -14.339], [-3.741, 8.003, -14.287], [-7.74, 15.113, -14.31], [1.449, 5.97, -14.252], [-3.53, 10.776, -14.186], [0.018, 3.668, -14.082], [1.707, 1.853, -14.054], [-7.776, 12.049, -13.927], [-5.804, 8.203, -13.267], [1.972, 4.022, -13.154], [-1.953, 3.965, -13.039], [-9.665, 11.415, -12.953], [-5.656, 11.723, -12.967], [-2.022, 7.315, -12.834], [-3.994, 7.766, -11.668], [-7.598, 7.717, -11.654], [0.064, 3.863, -11.638], [-3.882, 3.893, -11.671], [3.811, 3.857, -11.642], [-7.621, 11.599, -11.547], [0.012, 1.926, -10.282], [0.022, 5.814, -10.292], [-3.841, 9.67, -10.277], [-3.944, 5.822, -10.295], [-7.692, 9.642, -10.26], [-7.748, 13.554, -10.242], [-1.951, 5.816, -8.96], [-1.932, 1.938, -8.91], [-9.656, 9.677, -8.907], [-5.771, 9.682, -8.891], [1.926, 1.928, -8.884], [-1.942, 9.648, -8.871], [-1.939, 3.887, -7.558], [1.932, 3.874, -7.531], [-9.666, 11.602, -7.523], [-5.794, 11.615, -7.528], [-5.797, 7.737, -7.528], [-1.937, 7.713, -7.526], [-3.861, 11.611, -6.157], [-7.732, 11.608, -6.157], [-3.864, 3.867, -6.167], [-3.868, 7.734, -6.156], [-0.002, -0.002, -6.16], [-0.009, 3.874, -6.168], [-7.738, 9.673, -4.788], [-7.738, 13.542, -4.788], [-3.869, 5.804, -4.788], [-3.869, 9.673, -4.788], [0.0, 1.935, -4.788], [0.0, 5.804, -4.788], [-1.935, 9.673, -3.42], [-5.804, 9.673, -3.42], [1.935, 5.804, -3.42], [-1.935, 5.804, -3.42], [-5.804, 13.542, -3.42], [-9.673, 13.542, -3.42], [-5.804, 7.738, -2.052], [-5.804, 11.608, -2.052], [-1.935, 3.869, -2.052], [-1.935, 7.738, -2.052], [-9.673, 11.608, -2.052], [1.935, 3.869, -2.052], [-3.869, 3.869, -0.684], [-3.869, 7.738, -0.684], [0.0, 0.0, -0.684], [0.0, 3.869, -0.684], [-7.738, 7.738, -0.684], [-7.738, 11.608, -0.684], [-3.869, 5.804, 0.684], [-3.869, 9.673, 0.684], [0.0, 1.935, 0.684], [0.0, 5.804, 0.684], [-7.738, 9.673, 0.684], [-7.738, 13.542, 0.684], [1.935, 5.804, 2.052], [-1.935, 5.804, 2.052], [-5.804, 13.542, 2.052], [1.935, 1.935, 2.052], [-5.804, 5.804, 2.052], [-5.804, 9.673, 2.052], [-1.935, 3.869, 3.42], [-1.935, 7.738, 3.42], [-9.673, 11.608, 3.42], [1.935, 3.869, 3.42], [-5.804, 7.738, 3.42], [-5.804, 11.608, 3.42], [0.0, 0.0, 4.788], [0.0, 3.869, 4.788], [-7.738, 7.738, 4.788], [-7.738, 11.608, 4.788], [-3.869, 3.869, 4.788], [-3.869, 7.738, 4.788], [0.022, 1.937, 6.154], [0.018, 5.803, 6.157], [-7.738, 9.678, 6.159], [-7.752, 13.542, 6.175], [-3.899, 5.801, 6.138], [-3.872, 9.668, 6.186], [-1.96, 5.804, 7.462], [-1.898, 1.946, 7.521], [-9.671, 9.679, 7.528], [-5.822, 9.671, 7.56], [1.925, 1.927, 7.572], [-1.926, 9.648, 7.568], [1.96, 3.9, 8.902], [-1.944, 3.915, 8.86], [-5.803, 7.723, 8.912], [-1.903, 7.648, 8.904], [-5.823, 11.642, 8.919], [-9.699, 11.58, 8.947], [-0.012, 4.103, 10.189], [-3.834, 7.727, 10.28], [-7.756, 11.632, 10.292], [0.044, 7.625, 10.272], [-3.893, 11.573, 10.297], [-0.013, 0.004, 10.355], [-0.013, 2.13, 11.399], [-4.287, 5.713, 11.439], [-7.328, 9.663, 11.498], [-3.794, 9.634, 11.666], [-8.154, 13.526, 11.757], [0.515, 5.8, 11.898], [-0.833, 4.214, 12.785], [-5.639, 9.097, 12.872], [-3.613, 3.973, 12.887], [-8.017, 11.372, 12.893], [1.462, 1.867, 12.948], [-5.831, 6.089, 12.981], [-1.377, 1.685, 12.983], [-10.612, 10.89, 13.063], [-3.275, 6.525, 13.109], [-8.214, 8.732, 13.205], [-1.188, 6.252, 13.741], [-5.898, 11.107, 13.824], [1.144, 3.925, 13.843], [-3.623, 8.603, 13.871], [-8.165, 13.286, 14.064], [-6.59, 7.817, 14.501], [-1.98, 3.301, 14.52], [0.299, 0.857, 14.612], [-9.028, 10.258, 14.613], [-4.342, 5.463, 14.688], [-5.142, 9.427, 15.451], [-0.441, 4.745, 15.447], [-7.412, 11.704, 15.54], [1.818, 2.452, 15.529], [-2.773, 7.018, 15.501], [-0.138, 7.278, 15.53], [2.1, 5.094, 15.535], [-2.524, 9.672, 15.559], [-4.799, 12.01, 15.595], [-7.153, 14.346, 15.704], [-2.483, 4.963, 16.462], [-4.836, 7.363, 16.437], [-7.156, 9.646, 16.458], [-9.481, 12.012, 16.523], [-0.243, 2.722, 16.469], [0.542, 5.757, 17.225], [-1.701, 8.085, 17.174], [-4.068, 10.422, 17.187], [-6.362, 12.765, 17.249], [2.854, 3.536, 17.229], [-0.972, 4.264, 18.17], [-3.243, 6.544, 18.07], [-5.574, 8.881, 18.081], [-7.918, 11.233, 18.11], [1.325, 1.985, 18.098], [-3.54, 3.943, 18.189], [-5.862, 6.268, 18.144], [-8.181, 8.604, 18.174], [-10.567, 10.966, 18.207], [-1.278, 1.701, 18.205], [-1.215, 6.324, 19.116], [-3.516, 8.604, 19.03], [-5.85, 10.927, 19.047], [-8.23, 13.291, 19.071], [1.084, 4.025, 19.116], [-2.018, 3.211, 19.897], [-4.301, 5.535, 19.806], [-6.614, 7.833, 19.782], [-8.998, 10.166, 19.792], [0.31, 0.944, 19.833], [-0.487, 4.753, 20.777], [-2.806, 7.082, 20.725], [-5.053, 9.355, 20.689], [-7.434, 11.702, 20.622], [1.836, 2.468, 20.72], [-0.21, 7.376, 20.853], [-2.49, 9.662, 20.758], [-4.798, 11.974, 20.758], [-7.182, 14.356, 20.774], [2.15, 5.022, 20.853], [-2.553, 5.049, 21.738], [-4.864, 7.316, 21.685], [-7.111, 9.619, 21.58], [-9.494, 12.022, 21.644], [-0.193, 2.677, 21.752], [0.603, 5.791, 22.481], [-1.816, 8.139, 22.458], [-4.055, 10.447, 22.416], [-6.374, 12.772, 22.326], [2.883, 3.412, 22.512]]}}, {"contact_face": "(100)", "contact_strains_percent": [3.4, -6.8], "area_angstrom2": 89.8, "formula": "Al54Ni61P60Si50", "electron_barrier_eV": 0.62, "hole_barrier_eV": 1.64, "interface_energy_J_per_m2": 1.52, "k_mesh": [4, 4, 1], "largest_force_eV_per_angstrom": 0.082, "relaxation_settled": true, "thickest_mixed_layer_angstrom": 0.2, "contact_atoms": 111, "contact_atoms_over_3.6_angstrom_from_the_semiconductors": 69, "structure_from_the_learned_potential": {"lattice_angstrom": [[3.869, 7.738, 0.0], [-7.738, 7.738, 0.0], [0.764, 0.345, 39.931]], "species": ["Ni", "Ni", "Ni", "Ni", "Ni", "Ni", "Ni", "Ni", "Ni", "Ni", "Si", "Si", "Si", "Si", "Si", "Si", "Si", "Si", "Si", "Si", "Ni", "Ni", "Ni", "Ni", "Ni", "Ni", "Ni", "Ni", "Ni", "Ni", "P", "P", "P", "P", "P", "Ni", "P", "Al", "Al", "Al", "Al", "Al", "Al", "P", "P", "P", "P", "P", "P", "Al", "Al", "Al", "Al", "Al", "Al", "P", "P", "P", "P", "P", "P", "Al", "Al", "Al", "Al", "Al", "Al", "P", "P", "P", "P", "P", "P", "Al", "Al", "Al", "Al", "Al", "Al", "P", "P", "P", "P", "P", "P", "Al", "Al", "Al", "Al", "Al", "Al", "P", "P", "P", "P", "P", "P", "Al", "Al", "Al", "Al", "Al", "Al", "P", "P", "P", "P", "P", "P", "Al", "Al", "Al", "Al", "Al", "Al", "P", "P", "P", "P", "P", "P", "Al", "Al", "Al", "Al", "Al", "Al", "P", "P", "P", "P", "P", "P", "Al", "Al", "Al", "Al", "Al", "Al", "P", "P", "P", "P", "P", "P", "Ni", "Ni", "Ni", "Ni", "Ni", "Ni", "Ni", "Ni", "Ni", "Ni", "Si", "Si", "Si", "Si", "Si", "Si", "Si", "Si", "Si", "Si", "Ni", "Ni", "Ni", "Ni", "Ni", "Ni", "Ni", "Ni", "Ni", "Ni", "Si", "Si", "Si", "Si", "Si", "Si", "Si", "Si", "Si", "Si", "Ni", "Ni", "Ni", "Ni", "Ni", "Ni", "Ni", "Ni", "Ni", "Ni", "Si", "Si", "Si", "Si", "Si", "Si", "Si", "Si", "Si", "Si", "Ni", "Ni", "Ni", "Ni", "Ni", "Ni", "Ni", "Ni", "Ni", "Ni", "Si", "Si", "Si", "Si", "Si", "Si", "Si", "Si", "Si", "Si"], "cartesian_positions_angstrom": [[-6.089, 8.763, -16.964], [-3.001, 10.276, -16.844], [-3.866, 3.892, -16.807], [-0.806, 5.336, -16.828], [2.432, 6.977, -16.799], [1.616, 4.667, -16.745], [-1.524, 2.941, -16.728], [-3.691, 7.742, -16.748], [-2.903, 14.017, -16.72], [-0.689, 9.109, -16.691], [-0.391, 1.112, -15.999], [0.283, 7.103, -15.975], [-5.1, 10.547, -15.961], [-2.865, 5.736, -15.901], [-1.961, 12.055, -15.82], [-5.477, 7.556, -15.239], [-4.456, 13.101, -15.151], [0.608, 10.235, -15.066], [0.04, 3.918, -15.052], [-2.461, 9.005, -15.078], [1.308, 5.904, -14.283], [-3.602, 11.1, -14.35], [-6.383, 9.681, -14.317], [-1.267, 5.739, -14.26], [-3.935, 4.503, -14.232], [3.614, 7.445, -14.195], [-3.523, 7.156, -14.226], [-0.335, 8.302, -14.196], [-2.361, 13.453, -14.123], [-1.242, 2.082, -14.144], [1.735, 7.925, -13.18], [1.878, 3.882, -13.158], [-1.914, 3.922, -13.1], [-5.937, 7.793, -13.01], [-1.846, 11.581, -12.948], [-2.383, 9.418, -12.93], [-1.825, 7.285, -12.78], [-3.909, 11.635, -11.733], [3.644, 7.746, -11.659], [0.006, 3.876, -11.657], [-3.947, 7.699, -11.659], [-3.778, 3.906, -11.602], [0.085, 7.752, -11.497], [-3.845, 9.686, -10.356], [-3.922, 13.545, -10.31], [-0.025, 1.934, -10.292], [-3.886, 5.819, -10.236], [0.026, 9.716, -10.227], [0.044, 5.772, -10.215], [-5.806, 9.653, -8.942], [-1.978, 13.542, -8.916], [-1.944, 9.691, -8.906], [-1.924, 5.826, -8.884], [1.953, 5.776, -8.852], [-1.912, 1.948, -8.855], [-5.807, 7.736, -7.549], [-1.954, 11.618, -7.538], [-5.794, 11.566, -7.529], [-1.934, 7.762, -7.532], [1.943, 7.733, -7.516], [-1.932, 3.89, -7.515], [0.007, 0.003, -6.15], [0.006, 3.868, -6.149], [0.002, 7.742, -6.151], [-0.009, 11.61, -6.156], [-3.872, 7.739, -6.16], [-3.871, 11.602, -6.146], [0.0, 1.935, -4.788], [0.0, 5.804, -4.788], [0.0, 9.673, -4.788], [-3.869, 5.804, -4.788], [-3.869, 9.673, -4.788], [-3.869, 13.542, -4.788], [-5.804, 5.804, -3.42], [-5.804, 9.673, -3.42], [1.935, 5.804, -3.42], [1.935, 9.673, -3.42], [-1.935, 5.804, -3.42], [-1.935, 9.673, -3.42], [-5.804, 7.738, -2.052], [-5.804, 11.608, -2.052], [1.935, 7.738, -2.052], [-1.935, 3.869, -2.052], [-1.935, 7.738, -2.052], [-1.935, 11.608, -2.052], [0.0, 11.608, -0.684], [-3.869, 7.738, -0.684], [-3.869, 11.608, -0.684], [0.0, 0.0, -0.684], [0.0, 3.869, -0.684], [0.0, 7.738, -0.684], [-3.869, 5.804, 0.684], [-3.869, 9.673, 0.684], [-3.869, 13.542, 0.684], [0.0, 1.935, 0.684], [0.0, 5.804, 0.684], [0.0, 9.673, 0.684], [1.935, 9.673, 2.052], [-1.935, 5.804, 2.052], [-1.935, 9.673, 2.052], [-1.935, 13.542, 2.052], [-5.804, 9.673, 2.052], [1.935, 5.804, 2.052], [-1.935, 3.869, 3.42], [-1.935, 7.738, 3.42], [-1.935, 11.608, 3.42], [-5.804, 7.738, 3.42], [-5.804, 11.608, 3.42], [1.935, 7.738, 3.42], [0.0, 0.0, 4.788], [0.0, 3.869, 4.788], [0.0, 7.738, 4.788], [-3.869, 3.869, 4.788], [-3.869, 7.738, 4.788], [-3.869, 11.608, 4.788], [-0.002, 1.932, 6.174], [0.006, 5.801, 6.149], [0.01, 9.672, 6.16], [-3.868, 5.806, 6.156], [-3.868, 9.673, 6.178], [-3.888, 13.545, 6.17], [-1.922, 5.798, 7.499], [-5.808, 5.814, 7.507], [-1.916, 9.663, 7.526], [1.932, 9.665, 7.538], [1.914, 5.811, 7.542], [-5.808, 9.676, 7.544], [-1.917, 11.618, 8.871], [-1.874, 7.706, 8.89], [-1.943, 3.882, 8.899], [-5.794, 7.729, 8.906], [1.897, 3.88, 8.928], [1.896, 7.743, 8.937], [-3.853, 11.582, 10.214], [-3.811, 7.665, 10.21], [-3.883, 15.391, 10.238], [-3.869, 3.899, 10.259], [-0.051, 3.926, 10.3], [-0.01, 7.778, 10.367], [-3.857, 9.635, 11.549], [0.032, 1.902, 11.635], [-3.749, 13.461, 11.613], [-4.052, 5.839, 11.762], [-0.206, 9.784, 11.752], [0.274, 5.758, 11.857], [-3.17, 4.024, 12.734], [-3.242, 7.709, 12.728], [-5.605, 9.049, 12.776], [3.455, 7.605, 12.791], [-0.625, 3.869, 12.837], [-2.151, 10.191, 12.851], [1.746, 9.385, 12.768], [-5.91, 6.352, 12.872], [-0.643, 7.758, 12.837], [2.247, 5.257, 12.983], [-1.953, 5.866, 13.495], [-4.406, 10.879, 13.588], [-1.337, 12.134, 13.729], [1.36, 7.308, 13.768], [0.291, 1.738, 13.894], [-4.818, 7.679, 14.458], [-3.879, 13.941, 14.482], [0.671, 4.684, 14.544], [-2.344, 2.989, 14.586], [-1.623, 8.973, 14.612], [-2.65, 10.993, 15.301], [-0.354, 6.557, 15.295], [-3.455, 4.823, 15.307], [2.898, 8.174, 15.346], [-5.621, 9.667, 15.359], [-2.771, 7.214, 15.366], [-4.96, 12.17, 15.411], [0.504, 8.859, 15.444], [-5.772, 5.82, 15.442], [-0.307, 2.929, 15.595], [1.757, 6.376, 16.279], [-0.553, 10.749, 16.25], [-6.667, 7.828, 16.306], [-1.402, 4.803, 16.315], [-3.612, 9.185, 16.279], [-0.978, 7.779, 17.098], [-3.233, 12.39, 17.034], [2.155, 9.407, 17.12], [-4.036, 6.158, 17.064], [1.448, 3.238, 17.104], [0.039, 5.874, 17.918], [-2.297, 10.454, 17.903], [3.157, 7.475, 17.902], [-3.087, 4.242, 17.933], [-5.363, 9.005, 17.924], [0.082, 9.552, 18.066], [-6.078, 6.472, 18.006], [-0.655, 3.451, 18.05], [-3.02, 7.97, 18.06], [2.464, 5.026, 17.999], [1.084, 7.639, 18.858], [-1.268, 12.273, 18.873], [0.323, 1.514, 18.865], [-2.044, 6.039, 18.87], [-4.324, 10.815, 18.885], [-1.653, 9.189, 19.678], [-3.933, 13.899, 19.638], [-2.416, 2.956, 19.678], [-4.748, 7.695, 19.658], [0.716, 4.544, 19.652], [-0.319, 6.43, 20.469], [-2.566, 11.176, 20.536], [2.816, 8.063, 20.464], [-3.403, 4.889, 20.519], [-5.669, 9.66, 20.492], [0.414, 8.886, 20.637], [-5.756, 5.906, 20.593], [-0.356, 2.753, 20.615], [-2.691, 7.387, 20.608], [-4.965, 12.124, 20.608], [1.74, 6.291, 21.423], [-0.52, 10.813, 21.486], [-6.729, 7.857, 21.432], [-1.367, 4.634, 21.466], [-3.582, 9.383, 21.437], [-0.914, 7.659, 22.24], [-3.245, 12.572, 22.235], [2.162, 9.201, 22.296], [-3.988, 6.239, 22.234], [1.321, 3.256, 22.219]]}, "structure_relaxed_in_r2scan": {"lattice_angstrom": [[3.869, 7.738, 0.0], [-7.738, 7.738, 0.0], [0.758, 0.361, 39.892]], "species": ["Ni", "Ni", "Ni", "Ni", "Ni", "Ni", "Ni", "Ni", "Ni", "Ni", "Si", "Si", "Si", "Si", "Si", "Si", "Si", "Si", "Si", "Si", "Ni", "Ni", "Ni", "Ni", "Ni", "Ni", "Ni", "Ni", "Ni", "Ni", "P", "P", "P", "P", "P", "Ni", "P", "Al", "Al", "Al", "Al", "Al", "Al", "P", "P", "P", "P", "P", "P", "Al", "Al", "Al", "Al", "Al", "Al", "P", "P", "P", "P", "P", "P", "Al", "Al", "Al", "Al", "Al", "Al", "P", "P", "P", "P", "P", "P", "Al", "Al", "Al", "Al", "Al", "Al", "P", "P", "P", "P", "P", "P", "Al", "Al", "Al", "Al", "Al", "Al", "P", "P", "P", "P", "P", "P", "Al", "Al", "Al", "Al", "Al", "Al", "P", "P", "P", "P", "P", "P", "Al", "Al", "Al", "Al", "Al", "Al", "P", "P", "P", "P", "P", "P", "Al", "Al", "Al", "Al", "Al", "Al", "P", "P", "P", "P", "P", "P", "Al", "Al", "Al", "Al", "Al", "Al", "P", "P", "P", "P", "P", "P", "Ni", "Ni", "Ni", "Ni", "Ni", "Ni", "Ni", "Ni", "Ni", "Ni", "Si", "Si", "Si", "Si", "Si", "Si", "Si", "Si", "Si", "Si", "Ni", "Ni", "Ni", "Ni", "Ni", "Ni", "Ni", "Ni", "Ni", "Ni", "Si", "Si", "Si", "Si", "Si", "Si", "Si", "Si", "Si", "Si", "Ni", "Ni", "Ni", "Ni", "Ni", "Ni", "Ni", "Ni", "Ni", "Ni", "Si", "Si", "Si", "Si", "Si", "Si", "Si", "Si", "Si", "Si", "Ni", "Ni", "Ni", "Ni", "Ni", "Ni", "Ni", "Ni", "Ni", "Ni", "Si", "Si", "Si", "Si", "Si", "Si", "Si", "Si", "Si", "Si"], "cartesian_positions_angstrom": [[-6.064, 8.767, -16.964], [-3.016, 10.269, -16.831], [-3.87, 3.89, -16.799], [-0.822, 5.352, -16.834], [2.446, 6.976, -16.824], [1.602, 4.654, -16.745], [-1.512, 2.919, -16.719], [-3.697, 7.74, -16.74], [-2.891, 13.999, -16.713], [-0.692, 9.107, -16.686], [-0.366, 1.086, -15.998], [0.3, 7.101, -15.966], [-5.119, 10.576, -15.944], [-2.861, 5.737, -15.882], [-1.971, 12.06, -15.832], [-5.502, 7.544, -15.242], [-4.46, 13.087, -15.173], [0.628, 10.234, -15.079], [0.047, 3.915, -15.07], [-2.447, 8.974, -15.087], [1.33, 5.906, -14.304], [-3.595, 11.087, -14.342], [-6.37, 9.657, -14.315], [-1.256, 5.717, -14.267], [-3.928, 4.476, -14.208], [3.597, 7.43, -14.197], [-3.555, 7.15, -14.232], [-0.29, 8.309, -14.19], [-2.384, 13.436, -14.109], [-1.25, 2.071, -14.178], [1.746, 7.937, -13.173], [1.857, 3.858, -13.144], [-1.883, 3.906, -13.102], [-5.925, 7.75, -13.005], [-1.858, 11.592, -12.954], [-2.342, 9.425, -12.965], [-1.843, 7.286, -12.809], [-3.921, 11.624, -11.728], [3.65, 7.754, -11.667], [-0.001, 3.881, -11.629], [-3.919, 7.696, -11.663], [-3.759, 3.926, -11.614], [0.058, 7.798, -11.527], [-3.86, 9.682, -10.341], [-3.922, 13.547, -10.317], [-0.026, 1.931, -10.278], [-3.884, 5.825, -10.232], [0.027, 9.739, -10.222], [0.039, 5.808, -10.233], [-5.807, 9.654, -8.938], [-1.98, 13.541, -8.924], [-1.948, 9.698, -8.913], [-1.923, 5.829, -8.895], [1.948, 5.786, -8.867], [-1.915, 1.949, -8.856], [-5.808, 7.734, -7.544], [-1.957, 11.62, -7.532], [-5.8, 11.576, -7.53], [-1.933, 7.764, -7.532], [1.94, 7.734, -7.513], [-1.93, 3.894, -7.514], [0.006, 0.002, -6.156], [0.005, 3.869, -6.156], [-0.0, 7.741, -6.156], [-0.009, 11.611, -6.164], [-3.873, 7.739, -6.167], [-3.876, 11.603, -6.153], [0.0, 1.935, -4.788], [0.0, 5.804, -4.788], [0.0, 9.673, -4.788], [-3.869, 5.804, -4.788], [-3.869, 9.673, -4.788], [-3.869, 13.542, -4.788], [-5.804, 5.804, -3.42], [-5.804, 9.673, -3.42], [1.935, 5.804, -3.42], [1.935, 9.673, -3.42], [-1.935, 5.804, -3.42], [-1.935, 9.673, -3.42], [-5.804, 7.738, -2.052], [-5.804, 11.608, -2.052], [1.935, 7.738, -2.052], [-1.935, 3.869, -2.052], [-1.935, 7.738, -2.052], [-1.935, 11.608, -2.052], [0.0, 11.608, -0.684], [-3.869, 7.738, -0.684], [-3.869, 11.608, -0.684], [0.0, 0.0, -0.684], [0.0, 3.869, -0.684], [0.0, 7.738, -0.684], [-3.869, 5.804, 0.684], [-3.869, 9.673, 0.684], [-3.869, 13.542, 0.684], [0.0, 1.935, 0.684], [0.0, 5.804, 0.684], [0.0, 9.673, 0.684], [1.935, 9.673, 2.052], [-1.935, 5.804, 2.052], [-1.935, 9.673, 2.052], [-1.935, 13.542, 2.052], [-5.804, 9.673, 2.052], [1.935, 5.804, 2.052], [-1.935, 3.869, 3.42], [-1.935, 7.738, 3.42], [-1.935, 11.608, 3.42], [-5.804, 7.738, 3.42], [-5.804, 11.608, 3.42], [1.935, 7.738, 3.42], [0.0, 0.0, 4.788], [0.0, 3.869, 4.788], [0.0, 7.738, 4.788], [-3.869, 3.869, 4.788], [-3.869, 7.738, 4.788], [-3.869, 11.608, 4.788], [-0.007, 1.93, 6.173], [0.007, 5.8, 6.147], [0.011, 9.671, 6.155], [-3.869, 5.806, 6.154], [-3.865, 9.672, 6.175], [-3.892, 13.545, 6.172], [-1.921, 5.794, 7.506], [-5.809, 5.812, 7.517], [-1.911, 9.662, 7.532], [1.926, 9.663, 7.554], [1.906, 5.805, 7.56], [-5.81, 9.67, 7.546], [-1.904, 11.615, 8.873], [-1.878, 7.705, 8.891], [-1.941, 3.882, 8.908], [-5.798, 7.728, 8.911], [1.9, 3.864, 8.93], [1.881, 7.738, 8.958], [-3.845, 11.577, 10.206], [-3.814, 7.669, 10.218], [-3.884, 15.364, 10.247], [-3.86, 3.93, 10.281], [-0.044, 3.9, 10.304], [-0.03, 7.784, 10.387], [-3.863, 9.648, 11.559], [-0.033, 1.857, 11.65], [-3.761, 13.435, 11.641], [-4.016, 5.876, 11.776], [-0.232, 9.816, 11.784], [0.248, 5.685, 11.898], [-3.166, 4.045, 12.755], [-3.202, 7.744, 12.749], [-5.614, 9.094, 12.784], [3.421, 7.575, 12.783], [-0.598, 3.789, 12.848], [-2.175, 10.285, 12.854], [1.71, 9.347, 12.78], [-5.923, 6.34, 12.893], [-0.596, 7.743, 12.798], [2.233, 5.215, 12.999], [-1.945, 5.891, 13.497], [-4.411, 10.883, 13.61], [-1.298, 12.17, 13.759], [1.345, 7.282, 13.804], [0.288, 1.661, 13.918], [-4.82, 7.699, 14.43], [-3.868, 13.929, 14.497], [0.646, 4.703, 14.543], [-2.34, 2.985, 14.576], [-1.614, 9.001, 14.56], [-2.643, 11.016, 15.291], [-0.374, 6.547, 15.295], [-3.42, 4.836, 15.307], [2.884, 8.129, 15.354], [-5.629, 9.674, 15.351], [-2.787, 7.265, 15.354], [-4.982, 12.174, 15.423], [0.496, 8.876, 15.418], [-5.757, 5.838, 15.46], [-0.305, 2.913, 15.569], [1.73, 6.363, 16.305], [-0.537, 10.753, 16.221], [-6.673, 7.825, 16.305], [-1.38, 4.776, 16.314], [-3.614, 9.211, 16.262], [-0.976, 7.8, 17.077], [-3.23, 12.399, 17.039], [2.15, 9.395, 17.106], [-4.015, 6.19, 17.058], [1.434, 3.226, 17.098], [0.023, 5.892, 17.902], [-2.285, 10.463, 17.858], [3.15, 7.471, 17.893], [-3.085, 4.264, 17.899], [-5.366, 9.001, 17.898], [0.089, 9.561, 18.051], [-6.06, 6.476, 17.998], [-0.655, 3.429, 18.038], [-3.008, 8.002, 18.046], [2.464, 5.006, 17.988], [1.077, 7.649, 18.857], [-1.255, 12.274, 18.859], [0.313, 1.503, 18.853], [-2.05, 6.067, 18.862], [-4.314, 10.806, 18.865], [-1.65, 9.215, 19.657], [-3.935, 13.884, 19.611], [-2.415, 2.97, 19.65], [-4.735, 7.694, 19.637], [0.708, 4.551, 19.624], [-0.317, 6.434, 20.45], [-2.57, 11.186, 20.506], [2.82, 8.052, 20.437], [-3.391, 4.901, 20.49], [-5.673, 9.648, 20.454], [0.406, 8.902, 20.63], [-5.755, 5.91, 20.57], [-0.361, 2.762, 20.597], [-2.689, 7.408, 20.614], [-4.973, 12.117, 20.592], [1.742, 6.287, 21.385], [-0.529, 10.831, 21.444], [-6.731, 7.853, 21.396], [-1.363, 4.63, 21.437], [-3.594, 9.396, 21.388], [-0.916, 7.667, 22.215], [-3.26, 12.58, 22.194], [2.167, 9.202, 22.262], [-3.994, 6.235, 22.2], [1.316, 3.244, 22.181]]}}, {"contact_face": "(001)", "contact_strains_percent": [3.4, 1.7], "area_angstrom2": 89.8, "formula": "Al53Ni62P54Si49", "electron_barrier_eV": 0.68, "hole_barrier_eV": 1.58, "interface_energy_J_per_m2": 1.56, "k_mesh": [4, 4, 1], "largest_force_eV_per_angstrom": 0.075, "relaxation_settled": true, "thickest_mixed_layer_angstrom": 1.2, "contact_atoms": 111, "contact_atoms_over_3.6_angstrom_from_the_semiconductors": 67, "structure_from_the_learned_potential": {"lattice_angstrom": [[3.869, 7.738, 0.0], [-7.738, 7.738, 0.0], [-0.672, -4.798, 38.606]], "species": ["Ni", "Ni", "Ni", "Ni", "Ni", "Si", "Si", "Si", "Si", "Si", "Ni", "Si", "Si", "Si", "Si", "Si", "Ni", "Ni", "Ni", "Ni", "Ni", "Ni", "Al", "Al", "Ni", "Ni", "Al", "Al", "Ni", "Al", "Ni", "P", "P", "P", "P", "P", "P", "Al", "Al", "Al", "Al", "Al", "Al", "P", "P", "P", "P", "P", "P", "Al", "Al", "Al", "Al", "Al", "Al", "P", "P", "P", "P", "P", "P", "Al", "Al", "Al", "Al", "Al", "Al", "P", "P", "P", "P", "P", "P", "Al", "Al", "Al", "Al", "Al", "Al", "P", "P", "P", "P", "P", "P", "Al", "Al", "Al", "Al", "Al", "Al", "P", "P", "P", "P", "P", "P", "Al", "Al", "Al", "Al", "Al", "Al", "P", "P", "P", "P", "P", "P", "Al", "Al", "Al", "Al", "Al", "Al", "P", "P", "P", "P", "P", "P", "Al", "Al", "Al", "Al", "Al", "Al", "P", "P", "P", "P", "P", "P", "Ni", "Ni", "Ni", "Ni", "Ni", "Ni", "Ni", "Ni", "Ni", "Ni", "Ni", "Si", "Si", "Si", "Si", "Si", "Si", "Si", "Si", "Si", "Ni", "Ni", "Ni", "Ni", "Ni", "Ni", "Ni", "Ni", "Ni", "Ni", "Si", "Si", "Si", "Si", "Si", "Si", "Si", "Si", "Si", "Si", "Ni", "Ni", "Ni", "Ni", "Ni", "Ni", "Ni", "Ni", "Ni", "Ni", "Si", "Si", "Si", "Si", "Si", "Si", "Si", "Si", "Si", "Si", "Ni", "Ni", "Ni", "Ni", "Ni", "Ni", "Ni", "Ni", "Ni", "Ni", "Si", "Si", "Si", "Si", "Si", "Si", "Si", "Si", "Si", "Si", "Ni", "Ni", "Ni", "Ni", "Ni"], "cartesian_positions_angstrom": [[-3.346, 10.868, -14.888], [-4.031, 4.794, -14.771], [2.097, 7.836, -14.809], [-0.993, 6.326, -14.746], [-6.272, 9.39, -14.729], [-1.084, 10.288, -14.356], [-7.266, 7.254, -14.309], [1.281, 5.711, -14.26], [-4.06, 8.636, -14.158], [-1.831, 4.238, -14.144], [-0.792, 2.216, -13.68], [-4.144, 12.408, -13.452], [0.969, 9.211, -13.383], [1.142, 3.388, -13.27], [-4.876, 6.263, -13.224], [-1.773, 7.887, -13.23], [-1.911, 11.882, -13.047], [-4.591, 10.242, -12.632], [0.456, 7.111, -12.665], [-2.484, 5.741, -12.595], [-3.101, 14.026, -12.239], [-0.797, 9.632, -12.136], [-6.26, 8.595, -12.128], [2.734, 7.633, -12.141], [1.877, 5.115, -12.02], [-3.828, 7.813, -11.884], [-0.754, 3.916, -11.643], [-3.794, 4.0, -11.655], [1.693, 9.708, -11.306], [-3.134, 11.593, -11.139], [-1.331, 7.492, -10.925], [0.113, 5.851, -10.535], [-0.089, 1.865, -10.416], [-4.017, 9.528, -10.389], [-3.652, 6.042, -10.39], [-3.777, 13.591, -10.13], [-0.164, 9.219, -10.099], [-5.639, 5.885, -8.917], [1.92, 5.799, -8.936], [-1.813, 5.884, -8.938], [-5.894, 9.685, -8.917], [-2.074, 9.648, -8.848], [1.899, 9.579, -8.844], [-1.909, 11.646, -7.564], [-1.915, 3.874, -7.613], [1.917, 3.873, -7.56], [-5.792, 7.779, -7.517], [1.926, 7.684, -7.492], [-1.958, 7.73, -7.453], [0.007, -0.012, -6.144], [-0.011, 3.869, -6.163], [-0.008, 7.743, -6.127], [0.024, 11.607, -6.173], [-3.884, 7.739, -6.117], [-3.859, 11.618, -6.174], [0.0, 1.935, -4.788], [0.0, 5.804, -4.788], [0.0, 9.673, -4.788], [-3.869, 5.804, -4.788], [-3.869, 9.673, -4.788], [-3.869, 13.542, -4.788], [-5.804, 5.804, -3.42], [-5.804, 9.673, -3.42], [1.935, 5.804, -3.42], [1.935, 9.673, -3.42], [-1.935, 5.804, -3.42], [-1.935, 9.673, -3.42], [-5.804, 7.738, -2.052], [-5.804, 11.608, -2.052], [1.935, 7.738, -2.052], [-1.935, 3.869, -2.052], [-1.935, 7.738, -2.052], [-1.935, 11.608, -2.052], [0.0, 11.608, -0.684], [-3.869, 7.738, -0.684], [-3.869, 11.608, -0.684], [0.0, 0.0, -0.684], [0.0, 3.869, -0.684], [0.0, 7.738, -0.684], [-3.869, 5.804, 0.684], [-3.869, 9.673, 0.684], [-3.869, 13.542, 0.684], [0.0, 1.935, 0.684], [0.0, 5.804, 0.684], [0.0, 9.673, 0.684], [1.935, 9.673, 2.052], [-1.935, 5.804, 2.052], [-1.935, 9.673, 2.052], [-1.935, 13.542, 2.052], [-5.804, 9.673, 2.052], [1.935, 5.804, 2.052], [-1.935, 3.869, 3.42], [-1.935, 7.738, 3.42], [-1.935, 11.608, 3.42], [-5.804, 7.738, 3.42], [-5.804, 11.608, 3.42], [1.935, 7.738, 3.42], [0.0, 0.0, 4.788], [0.0, 3.869, 4.788], [0.0, 7.738, 4.788], [-3.869, 3.869, 4.788], [-3.869, 7.738, 4.788], [-3.869, 11.608, 4.788], [0.007, 1.934, 6.17], [0.028, 5.804, 6.151], [0.01, 9.675, 6.17], [-3.869, 5.8, 6.165], [-3.885, 9.677, 6.176], [-3.899, 13.538, 6.158], [-1.903, 5.772, 7.49], [-1.964, 13.545, 7.495], [-1.936, 9.663, 7.514], [1.948, 9.668, 7.537], [-5.814, 9.709, 7.563], [1.93, 5.815, 7.564], [-1.87, 7.691, 8.855], [-5.804, 7.731, 8.878], [-1.995, 11.611, 8.868], [-1.909, 3.867, 8.908], [1.968, 7.754, 8.949], [1.844, 3.911, 8.978], [-3.815, 7.571, 10.153], [-0.042, 11.584, 10.147], [-3.915, 11.621, 10.269], [0.011, 7.724, 10.285], [0.044, 0.122, 10.298], [-0.069, 3.867, 10.433], [-3.892, 9.546, 11.393], [-3.756, 13.616, 11.59], [0.011, 9.644, 11.643], [-3.949, 5.804, 11.696], [0.184, 5.912, 11.945], [0.128, 1.955, 11.982], [-3.104, 3.908, 12.422], [-2.027, 9.919, 12.52], [-5.542, 8.539, 12.55], [-5.798, 6.114, 12.873], [3.693, 7.659, 12.89], [1.938, 9.493, 12.876], [-0.71, 7.821, 12.934], [2.193, 5.489, 13.005], [-0.643, 4.036, 12.915], [-3.464, 11.874, 12.868], [-6.046, 10.839, 13.002], [-2.007, 5.861, 13.166], [-1.208, 11.712, 13.595], [1.494, 7.435, 13.567], [-4.07, 9.838, 13.676], [-4.65, 7.42, 14.42], [-2.494, 3.179, 14.513], [-3.803, 13.667, 14.498], [-1.61, 9.216, 14.615], [0.827, 4.401, 14.658], [-0.226, 2.295, 14.874], [-2.394, 7.058, 15.018], [-4.736, 11.563, 15.055], [0.634, 8.704, 15.126], [-1.694, 13.172, 15.245], [-6.695, 7.686, 15.658], [-1.242, 4.76, 15.588], [-3.658, 9.224, 15.768], [1.815, 6.242, 15.63], [-0.564, 10.939, 15.771], [2.677, 8.454, 16.203], [-3.495, 5.411, 16.207], [-5.979, 9.916, 16.151], [-0.431, 6.97, 16.224], [-2.835, 11.498, 16.305], [-5.985, 6.259, 17.323], [-0.536, 3.179, 17.083], [-2.823, 7.753, 17.261], [-5.184, 12.416, 17.188], [0.243, 9.403, 17.284], [3.348, 6.904, 17.709], [-2.758, 3.868, 17.719], [-5.152, 8.457, 17.739], [0.32, 5.388, 17.696], [-2.052, 9.984, 17.769], [2.268, 9.29, 18.376], [-3.946, 6.139, 18.43], [1.406, 3.038, 18.361], [-0.834, 7.707, 18.432], [-3.237, 12.306, 18.448], [-7.124, 8.544, 18.917], [-1.655, 5.493, 18.93], [-4.046, 10.088, 18.943], [1.414, 7.027, 18.932], [-0.905, 11.637, 18.897], [-3.98, 13.872, 19.896], [-2.394, 3.056, 19.903], [-4.728, 7.672, 19.923], [0.692, 4.576, 19.892], [-1.632, 9.215, 19.938], [-1.696, 13.17, 20.38], [-0.158, 2.342, 20.428], [-2.424, 6.995, 20.462], [-4.783, 11.627, 20.459], [0.671, 8.558, 20.428], [-6.738, 7.764, 21.094], [-1.276, 4.694, 21.114], [-3.61, 9.302, 21.126], [1.808, 6.219, 21.119], [-0.512, 10.859, 21.086], [2.618, 8.442, 21.684], [-3.576, 5.327, 21.576], [-5.926, 10.001, 21.597], [-0.44, 6.926, 21.646], [-2.775, 11.539, 21.625], [-5.965, 6.234, 22.546], [-0.563, 3.157, 22.606], [-2.846, 7.776, 22.657], [-5.124, 12.427, 22.61], [0.246, 9.341, 22.602], [3.393, 6.925, 23.217], [-2.838, 3.792, 23.119], [-5.145, 8.482, 23.064], [0.336, 5.428, 23.181], [-2.021, 10.025, 23.162]]}, "structure_relaxed_in_r2scan": {"lattice_angstrom": [[3.869, 7.738, 0.0], [-7.738, 7.738, 0.0], [-0.649, -4.797, 38.615]], "species": ["Ni", "Ni", "Ni", "Ni", "Ni", "Si", "Si", "Si", "Si", "Si", "Ni", "Si", "Si", "Si", "Si", "Si", "Ni", "Ni", "Ni", "Ni", "Ni", "Ni", "Al", "Al", "Ni", "Ni", "Al", "Al", "Ni", "Al", "Ni", "P", "P", "P", "P", "P", "P", "Al", "Al", "Al", "Al", "Al", "Al", "P", "P", "P", "P", "P", "P", "Al", "Al", "Al", "Al", "Al", "Al", "P", "P", "P", "P", "P", "P", "Al", "Al", "Al", "Al", "Al", "Al", "P", "P", "P", "P", "P", "P", "Al", "Al", "Al", "Al", "Al", "Al", "P", "P", "P", "P", "P", "P", "Al", "Al", "Al", "Al", "Al", "Al", "P", "P", "P", "P", "P", "P", "Al", "Al", "Al", "Al", "Al", "Al", "P", "P", "P", "P", "P", "P", "Al", "Al", "Al", "Al", "Al", "Al", "P", "P", "P", "P", "P", "P", "Al", "Al", "Al", "Al", "Al", "Al", "P", "P", "P", "P", "P", "P", "Ni", "Ni", "Ni", "Ni", "Ni", "Ni", "Ni", "Ni", "Ni", "Ni", "Ni", "Si", "Si", "Si", "Si", "Si", "Si", "Si", "Si", "Si", "Ni", "Ni", "Ni", "Ni", "Ni", "Ni", "Ni", "Ni", "Ni", "Ni", "Si", "Si", "Si", "Si", "Si", "Si", "Si", "Si", "Si", "Si", "Ni", "Ni", "Ni", "Ni", "Ni", "Ni", "Ni", "Ni", "Ni", "Ni", "Si", "Si", "Si", "Si", "Si", "Si", "Si", "Si", "Si", "Si", "Ni", "Ni", "Ni", "Ni", "Ni", "Ni", "Ni", "Ni", "Ni", "Ni", "Si", "Si", "Si", "Si", "Si", "Si", "Si", "Si", "Si", "Si", "Ni", "Ni", "Ni", "Ni", "Ni"], "cartesian_positions_angstrom": [[-3.359, 10.872, -14.884], [-4.066, 4.804, -14.75], [2.059, 7.83, -14.826], [-0.994, 6.342, -14.763], [-6.283, 9.371, -14.743], [-1.097, 10.284, -14.329], [-7.305, 7.274, -14.307], [1.269, 5.688, -14.28], [-4.078, 8.633, -14.155], [-1.853, 4.254, -14.198], [-0.812, 2.222, -13.735], [-4.168, 12.415, -13.454], [0.967, 9.219, -13.39], [1.128, 3.355, -13.274], [-4.927, 6.254, -13.19], [-1.813, 7.894, -13.244], [-1.938, 11.862, -13.016], [-4.574, 10.25, -12.614], [0.422, 7.116, -12.719], [-2.502, 5.739, -12.62], [-3.161, 14.018, -12.257], [-0.783, 9.591, -12.14], [-6.263, 8.573, -12.153], [2.691, 7.63, -12.173], [1.785, 5.124, -12.065], [-3.838, 7.811, -11.89], [-0.779, 3.927, -11.674], [-3.822, 3.987, -11.635], [1.714, 9.724, -11.298], [-3.165, 11.641, -11.104], [-1.318, 7.403, -10.993], [0.135, 5.815, -10.527], [-0.054, 1.873, -10.45], [-4.03, 9.548, -10.384], [-3.646, 6.046, -10.386], [-3.716, 13.638, -10.093], [-0.163, 9.123, -10.095], [-5.593, 5.901, -8.889], [1.963, 5.8, -8.945], [-1.805, 5.876, -8.94], [-5.91, 9.704, -8.912], [-2.076, 9.636, -8.87], [1.885, 9.567, -8.868], [-1.891, 11.637, -7.568], [-1.906, 3.863, -7.616], [1.929, 3.887, -7.549], [-5.779, 7.796, -7.501], [1.936, 7.683, -7.492], [-1.957, 7.727, -7.456], [0.014, -0.011, -6.15], [-0.006, 3.867, -6.174], [-0.005, 7.745, -6.138], [0.034, 11.601, -6.183], [-3.876, 7.742, -6.118], [-3.846, 11.62, -6.185], [0.0, 1.935, -4.788], [0.0, 5.804, -4.788], [0.0, 9.673, -4.788], [-3.869, 5.804, -4.788], [-3.869, 9.673, -4.788], [-3.869, 13.542, -4.788], [-5.804, 5.804, -3.42], [-5.804, 9.673, -3.42], [1.935, 5.804, -3.42], [1.935, 9.673, -3.42], [-1.935, 5.804, -3.42], [-1.935, 9.673, -3.42], [-5.804, 7.738, -2.052], [-5.804, 11.608, -2.052], [1.935, 7.738, -2.052], [-1.935, 3.869, -2.052], [-1.935, 7.738, -2.052], [-1.935, 11.608, -2.052], [0.0, 11.608, -0.684], [-3.869, 7.738, -0.684], [-3.869, 11.608, -0.684], [0.0, 0.0, -0.684], [0.0, 3.869, -0.684], [0.0, 7.738, -0.684], [-3.869, 5.804, 0.684], [-3.869, 9.673, 0.684], [-3.869, 13.542, 0.684], [0.0, 1.935, 0.684], [0.0, 5.804, 0.684], [0.0, 9.673, 0.684], [1.935, 9.673, 2.052], [-1.935, 5.804, 2.052], [-1.935, 9.673, 2.052], [-1.935, 13.542, 2.052], [-5.804, 9.673, 2.052], [1.935, 5.804, 2.052], [-1.935, 3.869, 3.42], [-1.935, 7.738, 3.42], [-1.935, 11.608, 3.42], [-5.804, 7.738, 3.42], [-5.804, 11.608, 3.42], [1.935, 7.738, 3.42], [0.0, 0.0, 4.788], [0.0, 3.869, 4.788], [0.0, 7.738, 4.788], [-3.869, 3.869, 4.788], [-3.869, 7.738, 4.788], [-3.869, 11.608, 4.788], [0.002, 1.934, 6.162], [0.028, 5.807, 6.146], [0.01, 9.677, 6.161], [-3.873, 5.802, 6.161], [-3.882, 9.679, 6.169], [-3.903, 13.538, 6.154], [-1.904, 5.774, 7.49], [-1.97, 13.549, 7.499], [-1.931, 9.67, 7.516], [1.943, 9.671, 7.543], [-5.816, 9.711, 7.557], [1.927, 5.823, 7.576], [-1.874, 7.699, 8.843], [-5.822, 7.74, 8.867], [-1.994, 11.618, 8.866], [-1.895, 3.872, 8.902], [1.956, 7.763, 8.962], [1.834, 3.906, 8.971], [-3.83, 7.6, 10.126], [-0.029, 11.619, 10.135], [-3.927, 11.626, 10.253], [-0.011, 7.722, 10.293], [0.038, 0.128, 10.315], [-0.067, 3.855, 10.454], [-3.901, 9.567, 11.379], [-3.742, 13.606, 11.572], [0.001, 9.664, 11.621], [-3.933, 5.845, 11.665], [0.173, 5.903, 11.957], [0.114, 1.951, 12.012], [-3.164, 3.921, 12.426], [-2.032, 9.93, 12.495], [-5.508, 8.502, 12.537], [-5.783, 6.081, 12.867], [3.722, 7.64, 12.878], [1.924, 9.465, 12.859], [-0.664, 7.834, 12.915], [2.203, 5.484, 13.003], [-0.669, 4.03, 12.914], [-3.491, 11.863, 12.847], [-6.042, 10.826, 12.979], [-2.035, 5.888, 13.139], [-1.228, 11.688, 13.634], [1.518, 7.425, 13.574], [-4.085, 9.822, 13.685], [-4.637, 7.407, 14.432], [-2.497, 3.181, 14.484], [-3.78, 13.626, 14.481], [-1.603, 9.241, 14.59], [0.827, 4.4, 14.628], [-0.235, 2.306, 14.888], [-2.362, 7.06, 15.019], [-4.754, 11.551, 15.069], [0.629, 8.686, 15.132], [-1.684, 13.177, 15.272], [-6.703, 7.678, 15.636], [-1.233, 4.75, 15.584], [-3.637, 9.219, 15.769], [1.819, 6.233, 15.628], [-0.536, 10.928, 15.78], [2.67, 8.447, 16.203], [-3.484, 5.431, 16.211], [-5.98, 9.91, 16.152], [-0.422, 6.954, 16.238], [-2.829, 11.499, 16.312], [-5.996, 6.268, 17.324], [-0.532, 3.172, 17.092], [-2.799, 7.754, 17.251], [-5.178, 12.4, 17.189], [0.241, 9.388, 17.285], [3.342, 6.897, 17.72], [-2.747, 3.876, 17.706], [-5.152, 8.458, 17.732], [0.333, 5.383, 17.705], [-2.048, 9.984, 17.777], [2.26, 9.275, 18.378], [-3.945, 6.148, 18.425], [1.412, 3.036, 18.376], [-0.83, 7.698, 18.453], [-3.233, 12.308, 18.457], [-7.128, 8.541, 18.914], [-1.66, 5.501, 18.934], [-4.042, 10.09, 18.944], [1.416, 7.022, 18.958], [-0.902, 11.649, 18.893], [-3.977, 13.871, 19.908], [-2.389, 3.058, 19.893], [-4.724, 7.671, 19.922], [0.695, 4.578, 19.897], [-1.63, 9.214, 19.942], [-1.687, 13.175, 20.382], [-0.166, 2.333, 20.42], [-2.426, 6.996, 20.48], [-4.776, 11.626, 20.457], [0.673, 8.565, 20.436], [-6.729, 7.764, 21.086], [-1.278, 4.696, 21.106], [-3.607, 9.308, 21.122], [1.804, 6.217, 21.133], [-0.511, 10.863, 21.084], [2.622, 8.441, 21.683], [-3.572, 5.328, 21.585], [-5.926, 9.999, 21.582], [-0.442, 6.94, 21.661], [-2.765, 11.54, 21.623], [-5.954, 6.238, 22.539], [-0.558, 3.157, 22.575], [-2.844, 7.791, 22.656], [-5.126, 12.417, 22.598], [0.249, 9.346, 22.606], [3.403, 6.917, 23.196], [-2.83, 3.8, 23.129], [-5.137, 8.495, 23.071], [0.333, 5.424, 23.178], [-2.028, 10.025, 23.176]]}}], "notes_on_the_results": {"notes": ["in cells 1, 2 and 3 the two interfaces together are rich in the semiconductor's anions, as the search could choose among a face's endings and add atoms; a real contact with fewer to draw on could have another barrier", "the chemical potentials given are in the middle of the range that the two crystals allow; the search could add or remove atoms at those, as if from a reservoir, and the interface energy includes what that gained; had the two crystals been their only source, with pure elements left over, the same cells would give about 2.3 J/m², or less if those elements reacted in turn"]}, "run_times": ["structure search with the learned potential PET-MAD, 6 runs (218 to 285 atoms): 837 to 1,312 s each on 16 vCPUs (AMD EPYC, Intel Xeon).", "r²SCAN relaxation in our DFT code, 4 runs (218 to 245 atoms): 192 to 265 s each on 16 vCPUs (AMD EPYC, Intel Xeon).", "r²SCAN single point in our DFT code (245 atoms): 1,127 s on 60 vCPUs (AMD EPYC).", "r²SCAN single point in our DFT code (225 atoms): 313 s on 16 vCPUs (AMD EPYC).", "r²SCAN single point in our DFT code, 2 runs (218 to 225 atoms): 278 to 331 s each on 60 vCPUs (AMD EPYC)."]}